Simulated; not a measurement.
{"formula": "MgScAlO4", "space_group": "Imma", "property": "relaxed structure and formation energy", "method": {"name": "r²SCAN", "program": "dft", "known_error": "On oxides and halides in our tests, it missed measured formation enthalpies by 0.07 eV per atom and volumes by 1% on average. Its competing phases and elements may have used any of our builds. Put on one zero, their energies agreed within 0.13 meV per atom in nine of ten, but about one magnetic run in fifty ended in another state."}, "notes": ["A learned potential took the relaxation's first steps, and DFT finished it. No distortion of lower symmetry was looked for, except any that an order of spins or orbitals brings, so the crystal may be unstable against one.", "The hull is built from a list of measured and predicted phases of these elements, in the same method. Most of those were relaxed by a learned potential and then loosely by DFT, which in a few left the potential's cell as it was.", "In our tests the cohesive energies of 22 transition metals missed by 0.4 eV per atom on average, and a compound carries its elements' errors in proportion.", "A label such as O1 counts that element's sites, in the structure's order.", "The gap in r²SCAN is typically 20 to 30% too narrow, by our tests."], "structure": {"cell": {"a": 5.868, "b": 5.998, "c": 8.345}, "sites": [["Mg", "4c", 0.25, 0.25, 0.25], ["Sc", "4a", 0, 0, 0], ["Al", "4e", 0, 0.25, 0.6284], ["O", "8h", 0, 0, 0.7498], ["O", "8i", 0.2498, 0.25, 1.0001]], "relaxed_in": "r²SCAN", "before_relaxation": {"source": "a calculated one from the Alexandria database", "space_group": "Imma", "cell": {"a": 5.918, "b": 6.057, "c": 8.432}, "sites": [["Mg", "4c", 0.25, 0.25, 0.25], ["Sc", "4a", 0, 0, 0], ["Al", "4e", 0, 0.25, 0.6287], ["O", "8h", 0, 0.0005, 0.7502], ["O", "8i", 0.2496, 0.25, 0.9999]]}}, "values": {"formation_energy_eV_per_atom": -3.352, "energy_above_hull_meV_per_atom": 78, "cohesive_energy_eV_per_atom": 6.31, "band_gap_eV": 4.33, "gap_is_direct": true, "least_direct_gap_eV": 4.33, "density_g_per_cm3": 3.62, "volume_Å3_per_atom": 10.49, "magnetic_order": "none", "dimensions_of_bonding": 3, "is_polar": false, "nearest_neighbours_Å": {"Al–O": 1.81, "Mg–O": 2.09, "Sc–O": 2.09}, "neighbours": {"Mg": "6 O (2 at 2.09 and 4 at 2.10 Å) [MgO₆ octahedron]", "Sc": "6 O (2 at 2.09 and 4 at 2.10 Å) [ScO₆ octahedron]", "Al": "4 O (2 at 1.81 and 2 at 1.82 Å) [AlO₄ tetrahedron]", "O1": "1 Al at 1.81 Å, 1 Sc at 2.09 Å and 2 Mg at 2.10 Å", "O2": "1 Al at 1.82 Å, 1 Mg at 2.09 Å and 2 Sc at 2.10 Å"}, "shortest_distances_of_other_pairs_Å": {"Mg–Mg": 2.93, "Mg–Sc": 2.96, "Sc–Sc": 3.0, "Sc–Al": 3.44, "Mg–Al": 3.48, "Al–Al": 3.57}, "lowest_mixture_of_other_formulas": [{"formula": "MgAl2O4", "space_group": "Fd-3m", "share_of_atoms": 0.5, "formation_energy_eV_per_atom": -3.254, "structure_is_from": "the Materials Project"}, {"formula": "Sc2O3", "space_group": "Ia-3", "share_of_atoms": 0.357, "formation_energy_eV_per_atom": -3.857, "structure_is_from": "the Materials Project"}, {"formula": "MgO", "space_group": "Fm-3m", "share_of_atoms": 0.143, "formation_energy_eV_per_atom": -2.973, "structure_is_from": "the Materials Project"}], "energy_above_that_mixture_meV_per_atom": 78}, "notes_on_the_results": {"notes": ["Through its 6 O, Mg shares edges with 2 Mg and 4 Sc, and corners with 6 Al. Through its 6 O, Sc shares edges with 4 Mg and 2 Sc, and corners with 6 Al. Through its 4 O, Al shares corners with 6 Mg and 6 Sc.", "The formation energy is relative to hcp Mg, hcp Sc (ferromagnetic in r²SCAN, unlike the real metal; the moments lower that metal by about 40 meV per Sc atom), fcc Al and O₂ molecules.", "Another structure of this formula, one from the Materials Project in space group R3m, lies 24 meV per atom below the crystal. That structure has a formation energy of −3.376 eV per atom and 10.7 Å³ per atom, and is listed with 7 atoms in its primitive cell. On its own mesh of k-points, that structure's gap is 5.1 eV in r²SCAN.", "No moments survive from a start with parallel spins.", "The band gap is direct, at Γ."]}, "run_times": {"relaxation_and_ground_state": ["The learned potential PET-MAD, first guess at the structure, which DFT may not use (14 atoms): 18 s on 4 vCPUs (AMD EPYC).", "r²SCAN single point, 2 runs (14 atoms): 8 s (4×4×4 k-mesh, spin-polarised) and 13 s (300 k-points) on 4 vCPUs (AMD EPYC).", "r²SCAN relaxation (14 atoms, 4×4×4 k-mesh, 5 steps): 10 s on 4 vCPUs (AMD EPYC).", "r²SCAN single point with band energies, 2 runs (14 atoms, 4×4×4 k-mesh): 6 s (bands at 4 k-points) and 13 s (bands at 92 k-points) on 4 vCPUs (AMD EPYC).", "Together these used 4.5 vCPU-minutes."]}}